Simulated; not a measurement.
{"material": "amorphous Hf₅₂Nb₂₃Al₁₄La₁₁ oxide", "nominal_atomic_percent": {"Al": 4.68, "Hf": 17.39, "La": 3.68, "Nb": 7.69, "O": 66.56}, "how_its_cells_were_made": "The learned potential PET-MAD-S 1.6 cooled 6 melts of about 100 atoms (starting temperature 4100 to 4400 K) at 91 to 97 K/ps, with its pressure corrected to DFT's, to 45% of their starting temperature, and then to 300 K in a few ps. VASP, in r²SCAN+rVV10 without spin, then relaxed each glass's atoms and volume at 0 K. Springs kept the hot anions from pairing. So fast a quench leaves more disorder than a real glass has, and the composition may really crystallise or unmix.", "cell": "Number 2 of 6. One cell's values scatter about the glass's.", "atoms_in_the_cell": {"Al": 5, "Hf": 18, "La": 3, "Nb": 8, "O": 68}, "structure": {"method": "A learned potential's quench, last relaxed in r²SCAN+rVV10 by our DFT code.", "cubic_cell_side_angstrom": 10.996, "positions_angstrom": {"Al": [[8.46, 8.04, 9.59], [8.76, 4.43, 6.7], [5.72, 5.44, 6.39], [7.5, 4.56, 3.97], [6.79, 2.6, 6.92]], "Hf": [[0.11, 2.44, 8.87], [4.93, 3.11, 2.18], [4.85, 0.37, 0.42], [1.15, 10.58, 10.34], [2.02, 4.69, 6.63], [0.16, 2.3, 1.14], [2.11, 7.33, 4.05], [3.63, 9.37, 7.34], [0.99, 10.88, 3.31], [3.2, 2.6, 9.75], [6.16, 7.12, 3.43], [9.62, 5.11, 9.79], [8.4, 9.69, 3.8], [7.09, 5.75, 0.62], [4.23, 9.69, 3.87], [0.59, 8.08, 8.8], [6.38, 3.01, 9.95], [6.9, 8.93, 0.87]], "La": [[3.33, 8.21, 0.87], [8.5, 0.15, 9.59], [10.42, 7.67, 1.57]], "Nb": [[1.78, 5.12, 0.9], [3.89, 1.35, 5.51], [9.39, 0.93, 5.88], [3.72, 6.0, 8.9], [7.7, 1.49, 2.3], [10.05, 6.83, 5.81], [2.15, 3.58, 3.66], [7.06, 8.71, 6.6]], "O": [[1.83, 3.55, 8.31], [3.87, 2.19, 0.74], [2.18, 9.16, 2.98], [8.02, 8.99, 8.21], [1.05, 8.55, 10.98], [2.13, 2.95, 5.56], [4.97, 9.73, 1.93], [9.07, 5.93, 0.64], [9.84, 3.88, 8.05], [5.89, 4.12, 0.73], [1.84, 1.2, 9.26], [6.89, 3.07, 3.25], [7.64, 4.64, 9.88], [3.11, 8.61, 5.57], [6.27, 10.24, 10.52], [4.05, 5.34, 6.97], [9.89, 7.11, 9.36], [6.93, 4.36, 7.06], [3.86, 2.65, 3.86], [9.37, 2.27, 1.94], [5.7, 1.23, 2.12], [4.37, 7.67, 8.78], [0.26, 5.32, 6.18], [5.15, 2.44, 6.4], [7.89, 8.13, 2.55], [0.51, 5.77, 10.76], [8.78, 9.09, 0.0], [7.26, 1.95, 8.46], [8.35, 10.38, 5.98], [10.94, 0.64, 4.97], [3.25, 5.97, 10.79], [5.73, 7.21, 1.4], [10.05, 1.17, 7.65], [5.61, 9.72, 7.11], [8.95, 6.17, 7.2], [3.28, 4.38, 2.24], [5.19, 0.26, 4.81], [0.7, 4.26, 2.28], [1.98, 6.33, 8.26], [10.67, 9.8, 9.11], [0.05, 8.01, 6.84], [0.83, 0.29, 1.33], [7.36, 5.62, 2.62], [7.7, 10.57, 1.98], [8.86, 4.93, 4.97], [7.04, 7.37, 10.34], [2.8, 0.19, 4.21], [3.27, 0.28, 6.92], [8.53, 8.01, 5.19], [6.26, 7.08, 6.76], [8.34, 2.57, 6.02], [10.26, 9.66, 3.16], [1.21, 2.01, 3.03], [2.36, 5.36, 4.6], [6.23, 8.91, 4.5], [4.16, 7.55, 3.44], [10.35, 3.44, 10.51], [8.38, 0.81, 3.99], [4.88, 1.51, 9.63], [1.82, 6.72, 2.06], [6.0, 5.4, 4.65], [2.21, 9.31, 8.7], [1.79, 3.31, 0.09], [7.36, 1.78, 0.21], [10.59, 1.08, 10.4], [0.12, 7.18, 4.1], [4.57, 4.15, 9.31], [3.16, 10.42, 0.04]]}}, "density": {"method": "The volume that VASP's r²SCAN+rVV10 gave after the learned potential's quench.", "known_error": "It was 4% from the measured density (root mean square) in 45 oxide glasses and dense films.", "g_per_cm3": 6.99}, "thermal_conductivity": {"method": "Calculated by the harmonic theory of Allen and Feldman, in r²SCAN+rVV10 without spin, by our plane-wave PAW DFT code. That relaxed the cell's atoms again at its volume, to 0.003 eV/Å, and found its force constants by perturbation theory, at 500 eV and Γ. They were interpolated to 4×4×4 wavevectors, with the long-ranged forces of the Born charges. A mode's diffusivity sums its couplings to the others by the heat flux, and we gave that sum's delta function a Gaussian's standard deviation of 1.1 meV, which is four spacings of the lower half of the modes. The modes have Bose–Einstein statistics, and the structure is frozen at every temperature. Anharmonicity, the long free paths of sound waves, any electrons' heat and a film's interfaces are left out.", "known_error": "It usually reads low, and it failed its check on films. For about 55 bulk oxide glasses at room temperature, it gave a median 0.8 of the measured value, and 0.65 to 1.1 for eight in ten. About a quarter of those were measured as diffusivities, which we multiplied by our own heat capacities. For 19 oxide and nitride films the median was 0.8 too, but that range was 0.5 to 1.6, and it predicted the changes between one laboratory's films no better than assuming none. In–Zn and In–Ga–Zn oxides read 0.45 to 0.75, and no oxide of Hf or Zr could be checked. Other temperatures are nearly unchecked, and the cold values can be much lower still, as Si₃N₄'s was at 100 K.", "at_300_k_w_per_m_k": 0.768, "along_x_y_and_z_at_300_k_w_per_m_k": [0.761, 0.847, 0.697], "by_temperature_w_per_m_k": {"100 K": 0.368, "150 K": 0.514, "200 K": 0.625, "250 K": 0.708, "300 K": 0.768, "400 K": 0.846, "500 K": 0.89, "600 K": 0.917}}, "dielectric_response": {"method": "Perturbation theory in r²SCAN+rVV10 by our DFT code, on a shifted 2×2×2 mesh, with the ions' part from the harmonic modes at Γ. One soft mode can dominate that part in a cell.", "known_error": "These weren't themselves checked against measurements. In 356 oxide cells both constants were a median 2% above those of a method in VASP, whose static constant erred by about 25% against measured oxides. That one was 1.6 to 1.8 times too high for five of nine films with much La or Zr, and only 0.4 to 0.6 of the four highest measured constants, those of Nb₂O₅, SrTa₂O₆, LaLuO₃ and a bismuth borate.", "electronic_dielectric_constant": 4.2, "static_dielectric_constant": 19.2, "mean_born_charges_e": {"Al": 3.1, "Hf": 4.96, "La": 4.27, "Nb": 5.85, "O": -2.42}}, "run_times": ["r²SCAN+rVV10 relaxation, perturbation theory with a field and Allen–Feldman sums in our DFT code (102 atoms): 822 s on 16 vCPUs (AMD EPYC)."]}